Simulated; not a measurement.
{"formula": "La4Rh3Ga", "space_group": "Pmm2", "property": "plasma frequency and Fermi velocity", "method": {"name": "r²SCAN", "program": "The DFT code and BoltzTraP2 26.3.1", "known_error": "In our tests on 28 metals, its plasma frequencies missed the measured ones by 13% in the median and were mostly too high, most of all in the magnets Fe and FeSn, at 1.7 and 2.6 times the measured."}, "notes": ["BoltzTraP2 interpolated the bands from 456 irreducible k-points. The sums over the Fermi surface are at 300 K, without spin–orbit coupling. The plasma frequency is Drude's, unscreened. All electrons are taken to have one mean free path λ, which isn't calculated. Correlations that make electrons heavier are left out."], "values": {"plasma_frequency_eV": 3.02, "rms_fermi_velocity_1e5_m_per_s": 3.87, "resistivity_times_mean_free_path_1e-16_ohm_m2": 22.3, "lowest_plasma_frequency_eV": 2.26, "highest_plasma_frequency_eV": 3.34, "resistivity_times_mean_free_path_along_best_axis_1e-16_ohm_m2": 17.9, "resistivity_times_mean_free_path_along_worst_axis_1e-16_ohm_m2": 34.5}, "structure": {"cell": {"a": 4.035, "b": 4.487, "c": 10.932}, "sites": [["La", "1a", 0, 0, 0], ["La", "1b", 0, 0.5, 0.2962], ["La", "1c", 0.5, 0, 0.509], ["La", "1d", 0.5, 0.5, 0.7717], ["Rh", "1a", 0, 0, 0.7387], ["Rh", "1b", 0, 0.5, 0.5486], ["Rh", "1c", 0.5, 0, 0.2063], ["Ga", "1d", 0.5, 0.5, 0.0813]], "relaxed_in": "r²SCAN", "starting_structure": "a calculated one from the Alexandria database"}, "ground_state": {"method": "r²SCAN", "program": "dft", "energy_above_hull_meV_per_atom": 47, "magnetic_order": "none"}, "notes_on_the_results": {"notes": ["The plasma frequency is 3.34 eV along b, 3.32 along a and 2.26 along c, with a root mean square of 3.02. On their own k-mesh, these sums have 0.57 states per eV and atom at the Fermi level.", "The resistivity times λ is 17.9 × 10⁻¹⁶ Ω m² along b, 20.1 along a and 34.5 along c, with a harmonic mean of 22.3."]}, "run_times": {"this_property": ["r²SCAN single point with band energies (8 atoms, 240 k-points, bands at 72 k-points): 42 s on 4 vCPUs (AMD EPYC).", "r²SCAN single point with band energies, 4 runs (8 atoms, 240 k-points): from 21 s (bands at 195 k-points) to 28 s (bands at 456 k-points) on 16 vCPUs (AMD EPYC), summing to 99 s.", "BoltzTraP2, band interpolation and Boltzmann transport, 3 runs (8 atoms, 6 bands): from 3 s (72 irreducible k-points) to 5 s (456 irreducible k-points) on 4 vCPUs (AMD EPYC), summing to 12 s.", "Together these used 30 vCPU-minutes."]}}